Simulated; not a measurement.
{"formula": "PdSn3", "space_group": "Cmcm", "property": "Bader charges", "method": {"name": "r²SCAN, with Bader's analysis of the density", "program": "our DFT code", "known_error": "In our tests on over 100 crystals, our DFT code's and VASP's mean charges of an element differed by 0.01 e in the median, and by about 0.3 e at most, in perchlorates, where our DFT code's match a calculation with all the electrons."}, "notes": ["Sites are numbered by element in the order of the structure's list, and are given only where an element's atoms differ by 0.05 e or more.", "A Bader charge is not an oxidation state: in a salt it's usually smaller, and in an alloy it also counts how the atoms share the space.", "Our own script averages the atoms' charges, and gives any maximum of the density on a bond between two like atoms of a non-metal or metalloid to those atoms.", "Electrons between the atoms, as in an electride, count as an atom's unless the density has a maximum there.", "The values leave out spin–orbit coupling.", "The remaining notes are on the crystal's structure and ground state.", "r²SCAN puts grey tin, the reference for Sn, about 0.1 eV per atom too far below white tin, the metal (against the real difference in Mehl et al., arXiv:2010.07168). So a metal's formation energy can be about 0.1 eV too high for each Sn atom, as our fit to measured intermetallics also finds, with a wide scatter. That changes its energy above the hull only where elemental Sn is a competing phase."], "caution": "The crystal's structure or ground state is in some doubt; see the notes after the results.", "values": {"mean_charges_e": {"Pd": -0.71, "Sn": 0.24}, "charges_of_unlike_sites_e": {"Sn1": 0.28, "Sn2": 0.21}, "mean_basin_volumes_Å3": {"Pd": 20.4, "Sn": 24.3}}, "structure": {"cell": {"a": 4.173, "b": 10.446, "c": 8.564}, "sites": [["Pd", "4c", 0, 0.2302, 0.25], ["Sn", "4c", 0, 0.9228, 0.25], ["Sn", "8f", 0, 0.3583, 0.5443]], "relaxed_in": "r²SCAN", "starting_structure": "a calculated one from the Alexandria database"}, "ground_state": {"method": "r²SCAN", "program": "our DFT code", "energy_above_hull_meV_per_atom": 156, "magnetic_order": "none"}, "notes_on_the_results": {"notes": ["The remaining notes are on the crystal's structure and ground state.", "Another structure of this formula, a measured one (COD 1536193) in space group Cmce, lies 106 meV per atom below the crystal."]}, "run_times": {"this_property": ["Our DFT code, r²SCAN single point with Bader charges (8 atoms, 480 k-points): 33 s on 4 vCPUs (Intel Xeon)."]}}